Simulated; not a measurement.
{"formula": "Ag3Zr2F14", "space_group": "P-1", "property": "lattice thermal conductivity", "of": {"temperature_K": 600}, "method": {"name": "the phonons' Boltzmann equation with three-phonon, four-phonon and isotope scattering but none by spins, and wave-like tunnelling between branches, on forces from r²SCAN", "program": "The DFT code, phono3py 4.13 and FourPhonon 1.3, with our own scripts for the force constants", "known_error": "In our tests near 300 K, some in PBEsol, crystals that were too anharmonic for this method or had imaginary modes came out at 0.3 to 4 times the measured value."}, "notes": ["The crystal is taken as perfectly ordered, and any mixing of its elements on one kind of site, as in a solid solution, would usually lower the conductivity, and greatly if their masses differ widely.", "The forces are those of the antiferromagnetic state that was calculated, at 0 K. Heat that the spins carry is left out, and so is their scattering of phonons. That scattering would lower the lattice's part, above all where the spins are disordered. In our test at 300 K, MnF₂, MnO and MnTe, and NiO and Fe₂O₃ with a U, came out at 0.7 to 1.4 times their measured conductivities, but Cr₂O₃ at 3.4 times.", "An element's sites are numbered in the order in which the structure lists them.", "Wavevectors q are in the reciprocal axes of the conventional cell.", "The remaining notes are on the crystal's structure and ground state.", "r²SCAN can choose the wrong magnetic order, or give one to a crystal that really has none."], "caution": "Some of these results are doubtful; see the notes after them.", "values": {"conductivity_W_per_m_K": null}, "structure": {"cell": {"a": 5.647, "b": 5.703, "c": 9.253, "alpha": 87.9, "beta": 88.64, "gamma": 71.9}, "sites": [["Ag", "1a", 0, 0, 0], ["Ag", "2i", 0.1832, 0.1923, 0.6073], ["Zr", "2i", 0.4051, 0.4061, 0.214], ["F", "1b", 0, 0, 0.5], ["F", "1e", 0.5, 0.5, 0], ["F", "2i", 0.1556, 0.2868, 0.126], ["F", "2i", 0.1576, 0.5098, 0.3904], ["F", "2i", 0.1699, 0.7652, 0.1729], ["F", "2i", 0.3086, 0.8982, 0.8573], ["F", "2i", 0.3588, 0.419, 0.7113], ["F", "2i", 0.4957, 0.8614, 0.618]], "relaxed_in": "r²SCAN", "starting_structure": "a calculated one from the Materials Project"}, "ground_state": {"method": "r²SCAN", "program": "dft", "energy_above_hull_meV_per_atom": 25, "magnetic_order": "antiferromagnetic"}, "notes_on_the_results": {"notes": ["Those differ slightly, which adds to the error of any difference between the runs, and can by itself fail a check.", "The conductivity isn't settled, since at 600 K the calculated widths of its phonons are on average 26.2% of their frequencies, counting none as over 100%, and we trust this perturbation theory only up to 8%. Without four-phonon scattering, whose calculated rates are unsure once they are so high, the mean width would be 12.9%. The fitted force constants give no imaginary phonon.", "The solution itself came to 0.94 W/(m K), as a mean over directions. That and the figures below may be far off, and count as no values. In our tests, crystals that were too anharmonic mostly came out at 0.4 to 0.9 times their measured conductivities, but CuI at 4 times. The force constants were fitted to the forces in 70 randomly displaced supercells, with Born charges found by perturbation theory with PBEsol+U, on the crystal as relaxed in that, with a U of 5 eV on Ag.", "By direction, the solution came to 0.94 W/(m K) along a, 0.98 along b and 0.86 along c, and its principal values are 0.75, 1.01 and 1.07. The lowest lies 39° from the normal to a and b.", "The heat capacity is 2.67 MJ/(m³ K). In displacements as large as classical thermal motion's, the cubic forces are 28% of the harmonic ones. The strongest bonds set that figure, which says little of a loosely held atom. Over all the modes, most of which carry little heat, the phonons' widths are on average 26.2% of their frequencies, and would be 12.9% without four-phonon scattering. Four-phonon collisions make 45% of the scattering of those that carry the heat.", "Half of the heat is carried by phonons below 70 cm⁻¹, and nine tenths below 375, in a spectrum that reaches 630. Half is carried by free paths of over 0.32 nm, in modes that hold 3.8% of the heat capacity. Half is carried by phonons that are faster than 1.9 km/s, and half by those that live longer than 0.21 ps. These medians follow whichever modes still carry the heat, so more scattering can raise them.", "By frequency, in steps of 50 cm⁻¹ from zero, the shares of the heat are 45, 12, 8, 6, 5, 7, 4, 5, 2 and 2%, with 3% above 500. By branch, counted from the lowest at each wavevector, the first 6 carry 18, 20, 8, 2, 2 and 1%, and the other 51 together 49%.", "These are the 8 modes with the largest shares of the heat on this mesh of 405 wavevectors, each with its number of equivalent wavevectors, its frequency, speed and lifetime, and their joint share: branch 2 at q = (1/9, 1/9, 0), ×2, 18 cm⁻¹, 4.2 km/s, 3.0 ps, 3.3%; branch 2 at q = (0, 0, 1/5), ×2, 18 cm⁻¹, 4.2 km/s, 2.4 ps, 2.9%; branch 1 at q = (0, 1/9, 0), ×2, 15 cm⁻¹, 2.6 km/s, 6.1 ps, 2.5%; branch 3 at q = (0, 0, 1/5), ×2, 31 cm⁻¹, 4.2 km/s, 1.8 ps, 2.2%; branch 2 at q = (0, 1/9, 0), ×2, 20 cm⁻¹, 4.4 km/s, 1.8 ps, 2.1%; branch 2 at q = (1/9, 1/9, 1/5), ×2, 18 cm⁻¹, 3.7 km/s, 2.6 ps, 2.0%; branch 2 at q = (1/9, 0, 0), ×2, 17 cm⁻¹, 3.3 km/s, 1.8 ps, 1.2%; branch 1 at q = (0, 0, 1/5), ×2, 17 cm⁻¹, 2.2 km/s, 2.7 ps, 0.9%. The modes nearest Γ also stand for the longer waves that the mesh misses, so their shares, and those of the lowest frequencies, depend on the mesh. The four-phonon rates are sampled at random, so the lifetime and share of a mode that is scattered mostly that way can be far off.", "It would be 25% higher without four-phonon scattering, the same with one isotope of each element, and the same by relaxation times, which treat every collision as resisting the flow. Tunnelling between modes gives 78% of it, or 0.74 W/(m K), which is left out of the shares of the heat above. Our own correction for the longest sound waves, which phono3py's mesh samples poorly, gives 2% of the conductivity. In grains of 100 nm, whose walls scatter every phonon, it is 0.94 W/(m K), or 100% as much. That includes 0.74 W/(m K) of tunnelling, which was calculated again with the walls' scattering added to the modes' widths. Of the heat in those grains, tunnelling aside, half is carried below 75 cm⁻¹ and nine tenths below 378, and the lowest three branches carry 44%. With tunnelling, the conductivity within such a grain is 0.94 W/(m K) along a, 0.98 along b and 0.86 along c. Tunnelling isn't calculated again for the mean values without four-phonon scattering and with one isotope of each element, but is held at 0.74 W/(m K).", "By the fitted force constants, the lowest optical mode at Γ is 47 cm⁻¹, with 85% of its kinetic energy on F (26% on F8 and 16% on F3) and 15% on Ag; and the lowest mode of the waves that double the cell, at q = (1/2, 0, 1/2), is 21 cm⁻¹, with 88% of its kinetic energy on F (25% on F3 and 16% on F8). Under 40 cm⁻¹ the fit can be off by tens of cm⁻¹, and can hide a weak instability. A mode can be low because its atoms are heavy, so these shares needn't show which atom is held most loosely.", "At 600 K its phonons are strongly damped. Heat then also shifts their frequencies, which is left out, and can change the value by a third or more.", "A separate calculation of its harmonic spectrum, by frozen waves, found no imaginary mode at its own wavevectors.", "The remaining notes are on the crystal's structure and ground state.", "The crystal's relaxation began in space group C2/m with 19 atoms in the primitive cell, and didn't keep that symmetry.", "Without a U, the gap in r²SCAN of a compound with moments on an open d shell can be several times too narrow."]}, "run_times": {"this_property": ["Drawing of randomly displaced supercells: 5 s on 4 vCPUs (AMD EPYC).", "r²SCAN single point, 73 runs (spin-polarised): from 26 s (114 atoms, 3 k-points) to 3.6 min (190 atoms, 2×2×2 k-mesh) on 16 vCPUs, summing to 1.9 h.", "r²SCAN single point (152 atoms, 4 k-points, spin-polarised): 8.7 min on 16 vCPUs (AMD EPYC).", "PBEsol+U single point, 3 runs (38 atoms, spin-polarised): from 7 s (16 k-points) to 45 s (96 k-points) on 16 vCPUs (AMD EPYC), summing to 63 s.", "PBEsol+U search for the lowest filling of the orbitals (38 atoms, 8 k-points, spin-polarised, light settings): 94 s on 4 vCPUs (AMD EPYC).", "PBEsol+U relaxation (38 atoms, 16 k-points, spin-polarised, 8 steps): 33 s on 16 vCPUs (AMD EPYC).", "PBEsol+U single point with band energies, 3 runs (38 atoms, 96 k-points, spin-polarised): from 50 s (bands at 15 k-points) to 77 s (bands at 85 k-points) on 16 vCPUs (AMD EPYC), summing to 3.1 min.", "PBEsol+U DFPT permittivity and Born charges with their ground state (38 atoms, 45 k-points, further k-points of its own for the field's response, spin-polarised): 2.8 min on 16 vCPUs (AMD EPYC).", "phono3py and FourPhonon, phonon Boltzmann transport with three-phonon scattering and randomly sampled four-phonon processes, after a fit of force constants to given forces (19 atoms, 405 three-phonon q-points): 13 min on 16 vCPUs (Intel Xeon).", "Together these used 39 vCPU-hours."]}}